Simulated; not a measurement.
{"formula": "Sr2YInS5", "space_group": "Cmc2_1", "property": "surface energy and band edges", "of": {"face": "(0 4 1)", "terminations": ["S, with InS at 0.53 Å beneath it as cut", "S, with S at 0.12 Å and Y at 0.22 Å beneath it as cut"]}, "method": {"name": "r²SCAN on a slab", "program": "dft"}, "notes": ["The slab's two sides differ, so its energy and stress are their means, and any pair of numbers is in the order of the terminations.", "The slab is bare and stoichiometric. A learned potential (PET-OMat) chose its cut.", "The remaining notes are on the crystal's structure and ground state.", "The gap in r²SCAN is typically 20 to 30% too narrow, by our tests."], "caution": "Some of these results are doubtful; see the notes after them.", "structure": {"cell": {"a": 4.039, "b": 17.176, "c": 12.698}, "sites": [["Sr", "4a", 0, 0.1121, 0], ["Sr", "4a", 0, 0.1388, 0.3823], ["Y", "4a", 0, 0.2134, 0.6734], ["In", "4a", 0, 0.4722, 0.2364], ["S", "4a", 0, 0.052, 0.6291], ["S", "4a", 0, 0.2846, 0.0284], ["S", "4a", 0, 0.3162, 0.3161], ["S", "4a", 0, 0.3691, 0.6879], ["S", "4a", 0, 0.4918, 0.9191]], "relaxed_in": "r²SCAN", "starting_structure": "a calculated one from the Alexandria database", "slab": {"atoms": 90, "thickness_A": 20.3, "surface_cell": {"a": 4.04, "b": 26.88, "gamma": 85.7}}}, "values": {"mean_surface_energy_J_per_m2": null, "ionisation_energy_eV": null, "electron_affinity_eV": null}, "ground_state": {"method": "r²SCAN", "program": "dft", "energy_above_hull_meV_per_atom": 14, "magnetic_order": "none"}, "notes_on_the_results": {"notes": ["As cut, the slab has an electric field inside, from a polar cut or from charge that passes between its sides, and it wasn't relaxed. Another termination of this face needn't have one. Such a field tilts a slab's levels, and makes its energy depend on its thickness. So its figures are unreliable, and none is given as a value.", "The cut breaks 12.0 Sr–S (2.98 to 3.47 Å), 2.8 In–S (2.79 to 2.86 Å) and 1.8 Y–S (2.68 to 2.83 Å) bonds per nm², for the two new faces together."], "on_the_method": {"known_error": "None applies, since it gives no value."}}, "run_times": {"this_property": ["The learned potential PET-OMat, first guess at the structure, which DFT may not use (18 atoms): 9 s on 4 vCPUs (Intel Xeon).", "The learned potential PET-OMat, screening and relaxations of candidate slabs, 5 runs (at most 128 atoms): from 36 s (1 face) to 5.8 min (14 faces) on 16 vCPUs, summing to 12 min.", "r²SCAN relaxation in a fixed cell, 6 runs (cell with vacuum): from 29 s (36 atoms, 8 k-points, 7 steps) to 2.2 min (162 atoms, 2 k-points, 6 steps) on 16 vCPUs (AMD EPYC), summing to 6.8 min.", "r²SCAN single point, 7 runs: from 18 s (18 atoms, 48 k-points) to 64 s (36 atoms, 10 k-points, cell with vacuum) on 4 vCPUs (AMD EPYC), summing to 3.3 min.", "r²SCAN single point, 21 runs: from 16 s (108 atoms, 1 k-point, cell with vacuum) to 6.2 min (90 atoms, 42 k-points, cell with vacuum) on 16 vCPUs (AMD EPYC), summing to 37 min.", "r²SCAN single point (180 atoms, 21 k-points, cell with vacuum): 13 min on 32 vCPUs (Intel Xeon).", "r²SCAN single point with band energies, 3 runs (cell with vacuum): from 66 s (54 atoms, 10 k-points, bands at 21 k-points) to 9.4 min (162 atoms, 4 k-points, bands at 12 k-points) on 16 vCPUs (AMD EPYC), summing to 17 min.", "r²SCAN single point with band energies, 2 runs (18 atoms, bands at 1 k-point): 16 s (20 k-points) and 19 s (24 k-points) on 4 vCPUs (AMD EPYC).", "HSE06 single point, 4 runs: from 21 s (18 atoms, 24 k-points) to 92 s (108 atoms, 1 k-point, cell with vacuum) on 16 vCPUs (AMD EPYC), summing to 3.8 min.", "Together these used 28 vCPU-hours.", "These runs were for 8 cuts of its faces together."]}}